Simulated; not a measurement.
{"formula": "Hf3Ti4TaN8", "space_group": "R-3m", "property": "Bader charges", "method": {"name": "r²SCAN, with Bader's analysis of the density", "program": "our DFT code", "known_error": "In our tests on over 100 crystals, our DFT code's and VASP's mean charges of an element differed by 0.01 e in the median, and by about 0.3 e at most, in perchlorates, where our DFT code's match a calculation with all the electrons."}, "notes": ["A Bader charge is not an oxidation state: in a salt it's usually smaller, and in an alloy it also counts how the atoms share the space.", "Our own script averages the atoms' charges, and gives any maximum of the density on a bond between two like atoms of a non-metal or metalloid to those atoms.", "Electrons between the atoms, as in an electride, count as an atom's unless the density has a maximum there.", "The values leave out spin–orbit coupling."], "values": {"mean_charges_e": {"Hf": 2.09, "Ti": 1.78, "Ta": 2.01, "N": -1.92}, "mean_basin_volumes_Å3": {"Hf": 10.5, "Ti": 8.2, "Ta": 11.1, "N": 11.5}}, "structure": {"cell": {"a": 6.201, "c": 15.083}, "sites": [["Hf", "9d", 0.5, 0, 0.5], ["Ti", "3a", 0, 0, 0], ["Ti", "9e", 0.5, 0, 0], ["Ta", "3b", 0, 0, 0.5], ["N", "6c", 0, 0, 0.2529], ["N", "18h", 0.1653, 0.8347, 0.586]], "relaxed_in": "r²SCAN", "starting_structure": "a calculated one from the Alexandria database"}, "ground_state": {"method": "r²SCAN", "program": "our DFT code", "energy_above_hull_meV_per_atom": 72, "magnetic_order": "none"}, "run_times": {"this_property": ["Our DFT code, r²SCAN single point with Bader charges (16 atoms, 11×11×11 k-mesh): 21 s on 16 vCPUs (AMD EPYC)."]}}